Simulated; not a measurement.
{"formula": "Pb2(PO4)I", "space_group": "P2_1/c", "property": "Bader charges", "method": {"name": "r²SCAN, with Bader's analysis of the density", "program": "our DFT code", "known_error": "In our tests on over 100 crystals, our DFT code's and VASP's mean charges of an element differed by 0.01 e in the median, and by about 0.3 e at most, in perchlorates, where our DFT code's match a calculation with all the electrons."}, "notes": ["Sites are numbered by element in the order of the structure's list, and are given only where an element's atoms differ by 0.05 e or more.", "A Bader charge is not an oxidation state: in a salt it's usually smaller, and in an alloy it also counts how the atoms share the space.", "Our own script averages the atoms' charges, and gives any maximum of the density on a bond between two like atoms of a non-metal or metalloid to those atoms.", "The values leave out spin–orbit coupling.", "The remaining notes are on the crystal's structure and ground state.", "The gap in r²SCAN is typically 20 to 30% too narrow, by our tests.", "With spin–orbit coupling a gap in r²SCAN is usually too narrow, so it needn't be nearer the real one than the gap without."], "caution": "The crystal's structure or ground state is in some doubt; see the notes after the results.", "values": {"mean_charges_e": {"Pb": 1.43, "P": 3.85, "O": -1.52, "I": -0.62}, "charges_of_unlike_sites_e": {"Pb1": 1.49, "Pb2": 1.38}, "mean_basin_volumes_Å3": {"Pb": 24.1, "P": 2.8, "O": 15.1, "I": 50.5}}, "structure": {"cell": {"a": 9.169, "b": 8.771, "c": 8.648, "beta": 111.19}, "sites": [["Pb", "4e", 0.1522, 0.2029, 0.0441], ["Pb", "4e", 0.2694, 0.6752, 0.975], ["P", "4e", 0.0401, 0.5496, 0.2307], ["O", "4e", 0.0825, 0.5969, 0.4144], ["O", "4e", 0.0926, 0.1153, 0.7268], ["O", "4e", 0.1137, 0.6664, 0.1463], ["O", "4e", 0.1402, 0.0618, 0.3594], ["I", "4e", 0.4991, 0.0621, 0.7513]], "relaxed_in": "r²SCAN", "starting_structure": "a calculated one from the Materials Project"}, "ground_state": {"method": "r²SCAN", "program": "our DFT code", "energy_above_hull_meV_per_atom": 0, "magnetic_order": "none"}, "notes_on_the_results": {"notes": ["The remaining notes are on the crystal's structure and ground state.", "The ground state's band edges weren't searched for again with spin–orbit coupling, so its gap with that may be too wide."]}, "run_times": {"this_property": ["Our DFT code, r²SCAN single point with Bader charges (32 atoms, 72 k-points): 40 s on 16 vCPUs (AMD EPYC)."]}}